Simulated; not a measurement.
{"formula": "ZrSnSi2O7", "space_group": "C2", "property": "band gap under pressure", "method": {"name": "r²SCAN, from cells of slightly less and more volume with the shape and atoms relaxed, at 0 K", "program": "dft", "known_error": "In our tests of r²SCAN on nine mostly stiff crystals without moments, the gap's dE/d ln V was on average 1.0 eV from the measured one and its dE/dP 7 meV per GPa, though a soft crystal's error per GPa can be many times that."}, "notes": ["The slopes leave out spin–orbit coupling, which can change them.", "The remaining notes are on the crystal's structure and ground state.", "The gap in r²SCAN is typically 20 to 30% too narrow, by our tests."], "caution": "Some of these results are doubtful; see the notes after them.", "structure": {"cell": {"a": 7.02, "b": 8.729, "c": 4.664, "beta": 100.35}, "sites": [["Zr", "2a", 0, 0, 0], ["Sn", "2a", 0, 0.3923, 0], ["Si", "4c", 0.2116, 0.6828, 0.4285], ["O", "2b", 0, 0.6304, 0.5], ["O", "4c", 0.1375, 0.1949, 0.2633], ["O", "4c", 0.1836, 0.8407, 0.2375], ["O", "4c", 0.2082, 0.0462, 0.7556]], "relaxed_in": "r²SCAN", "starting_structure": "a calculated one from the Open Quantum Materials Database"}, "values": {"gap_slope_with_pressure_meV_per_GPa": null, "gap_slope_with_log_volume_eV": null, "least_direct_gap_slope_with_log_volume_eV": null, "hydrostatic_bulk_modulus_GPa": 117}, "ground_state": {"method": "r²SCAN", "program": "dft", "energy_above_hull_meV_per_atom": 100, "band_gap_eV": 3.49, "band_gap_with_spin_orbit_eV": 3.46, "magnetic_order": "none"}, "notes_on_the_results": {"notes": ["With 2% less and more volume (steps of 0.02 in ln V), and the shape and atoms relaxed, the pressure changes by +2.32 and −2.34 GPa, which is a bulk modulus of 117 GPa. Each 1% of volume changes a by 0.21%, b by 0.58% and c by 0.25%, and the angles too.", "The r²SCAN gap changes by +14 meV when squeezed and by −3 meV when stretched. Those make no single slope. The squeezed side alone gives a dE/d ln V of −0.71 eV and the stretched side −0.13, and neither counts as a result.", "The least direct gap changes by +14 meV when squeezed and by −3 meV when stretched. Those make no single slope. The squeezed side alone gives a dE/d ln V of −0.71 eV and the stretched side −0.13, and neither counts as a result."]}, "run_times": {"this_property": ["r²SCAN relaxation in a fixed cell, 7 runs (11 atoms, 288 k-points): from 9 s to 35 s (both of those: 4 steps) on 16 vCPUs, summing to 2.1 min.", "r²SCAN single point with band energies, 3 runs (11 atoms, 75 k-points): from 9 s (bands at 74 k-points) to 11 s (bands at 72 k-points) on 4 vCPUs (AMD EPYC), summing to 30 s.", "Together these used 36 vCPU-minutes."]}}